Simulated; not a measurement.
{"formula": "Ca2AlO4", "space_group": "I4/mmm", "property": "band gap", "method": {"name": "HSE06, without phonons or spin–orbit coupling", "program": "dft", "known_error": "In our tests HSE06 and r²SCAN disagreed on which magnets are half-metals, as on Co₂MnSi and Co₂FeSi, and we have no test of one spin's gap against measurement."}, "notes": ["HSE06 exaggerates a metal's splitting of the spins, and can make a half-metal of one that really has no such gap, or no moments.", "The calculation keeps the crystal's symmetry, so it could miss a gap that needs orbitals or charges to order, or atoms to pair.", "The remaining notes are on the crystal's structure and ground state.", "r²SCAN can give a metal moments that are too large, or that the real one lacks, and can choose the wrong order."], "caution": "The crystal's structure or ground state is in some doubt; see the notes after the results.", "values": {"band_gap_eV": 0.0, "gap_of_one_spin_eV": 6.48, "sizes_of_the_largest_moments_within_atomic_spheres_μB": {"O": 0.27}}, "structure": {"cell": {"a": 3.699, "c": 11.729}, "sites": [["Ca", "4e", 0, 0, 0.3575], ["Al", "2a", 0, 0, 0], ["O", "4c", 0, 0.5, 0], ["O", "4e", 0, 0, 0.1629]], "relaxed_in": "r²SCAN", "starting_structure": "a calculated one from the Alexandria database"}, "ground_state": {"method": "r²SCAN", "program": "dft", "energy_above_hull_meV_per_atom": 86, "band_gap_eV": 0.0, "magnetic_order": "ferromagnetic"}, "notes_on_the_results": {"notes": ["It is a half-metal in HSE06: the majority spin has a gap of 6.48 eV, with the Fermi level about 0.4 eV above the gap's lower edge.", "In r²SCAN it is a half-metal too.", "The remaining notes are on the crystal's structure and ground state.", "The crystal's carriers and moments are those of holes in its anions' p bands. A functional without exact exchange spreads such holes too far, and so can a hybrid on the same symmetric structure. A real crystal would probably trap them, on single anions or in bonds between two, and not be a magnetic metal."]}, "run_times": {"this_property": ["HSE06 single point with band energies (7 atoms, 243 k-points, bands at 7 k-points, spin-polarised): 27 s on 16 vCPUs (AMD EPYC)."]}}